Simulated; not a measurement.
{"formula": "LaMnFeGe2", "space_group": "I-4m2", "property": "electric field gradients and quadrupole couplings", "method": {"name": "r²SCAN", "program": "dft", "known_error": "In our tests on 74 crystals, none a known magnet or with a U, 83 quadrupole couplings lay typically 10% from the measured ones, but small ones can be far off, and in four salts with nearly degenerate d orbitals Fe's Mössbauer splittings were mostly 1.6 to 3 times too large."}, "notes": ["The gradients are for atoms at rest. Vzz is the tensor's principal value of largest size. A coupling is the size of eQVzz/h, for the isotope's tabulated quadrupole moment Q (Stone, IAEA, INDC(NDS)-0833, 2021).", "The remaining notes are on the crystal's structure and ground state.", "r²SCAN puts the magnetic metals Cr, Fe and Co too low in energy beside many of their compounds, so one that has been made can seem unstable, most of all where that element is among its competing phases.", "r²SCAN can give a metal moments that are too large, or that the real one lacks, and can choose the wrong order."], "caution": "Some of these results are doubtful; see the notes after them.", "values": {"sites": {"La": {"Vzz_1e21_V_per_m2": -1.85, "asymmetry": 0.71, "isotope": "139La", "quadrupole_coupling_size_MHz": 9.21, "highest_NQR_line_MHz": 1.87}, "Mn": {"Vzz_1e21_V_per_m2": 1.09, "asymmetry": 0.56, "Vzz_axis": "at 65° to its shortest bond (to Ge)", "isotope": "55Mn", "quadrupole_coupling_size_MHz": 8.71, "highest_NQR_line_MHz": 2.48}, "Fe": {"Vzz_1e21_V_per_m2": -2.63, "asymmetry": 0.17}, "Ge": {"Vzz_1e21_V_per_m2": 10.5, "asymmetry": 0.23, "isotope": "73Ge", "quadrupole_coupling_size_MHz": 49.8, "highest_NQR_line_MHz": 8.26}}}, "structure": {"cell": {"a": 4.169, "c": 10.887}, "sites": [["La", "2a", 0, 0, 0], ["Mn", "2c", 0, 0.5, 0.25], ["Fe", "2d", 0, 0.5, 0.75], ["Ge", "4e", 0, 0, 0.3784]], "relaxed_in": "r²SCAN", "starting_structure": "a calculated one from the Materials Project"}, "ground_state": {"method": "r²SCAN", "program": "dft", "energy_above_hull_meV_per_atom": 37, "magnetic_order": "antiferromagnetic"}, "notes_on_the_results": {"notes": ["By Löwdin's projections, Mn's d orbitals hold 5.62 electrons, and dxy + dx²−y² − (dxz + dyz)/2 − dz² is +0.05, with z along the axis of Vzz. These counts move charge from anions to cations, so they compare only between sites with like neighbours, and to about 0.03 electron. A positive imbalance makes Vzz more positive, but uneven p orbitals, which aren't counted, often outweigh it.", "At La, Fe and Ge, a coarser mesh of k-points may change the gradient by up to a quarter, or by 0.04 × 10²¹ V/m² where it is small.", "The gradients are those of the magnetic state, whose order, uneven filling of the orbitals or slight distortion can give a site a gradient or an asymmetry that the structure's symmetry forbids. Where it makes a site's atoms differ, the largest is given. Vzz runs from +8.9 to +10.5 at Ge. An NQR line leaves out the hyperfine field of that order, which would split it.", "The remaining notes are on the crystal's structure and ground state.", "In its magnetic order, a distortion strains the crystal by up to 1.2% and shifts atoms by up to 0.06 Å, which is averaged out in the structure that is given."]}, "run_times": {"this_property": ["r²SCAN single point with electric field gradients, 2 runs (10 atoms, spin-polarised): 82 s (960 k-points) and 2.5 min (2,160 k-points) on 16 vCPUs (AMD EPYC).", "r²SCAN single point (10 atoms, 480 k-points, spin-polarised): 60 s on 16 vCPUs (AMD EPYC).", "Together these used 78 vCPU-minutes."]}}